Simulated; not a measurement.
{"step": "Hf(HI)NI2* → HfNI2* + HI*", "face": "HfN(100)", "about": "Part of a network of reactions for the thermal atomic layer deposition of HfN on itself. The slab was cut from the crystal at rev-vdW-DF2's lattice (a = 4.529 Å), and is 6.9 Å thick, with its lowest 50% of atoms held and Hf and N outermost. In rev-vdW-DF2 it had the lowest surface energy of 6 endings with the film's own formula, of 6 low-index faces that aren't polar, each in its smallest cell. In rev-vdW-DF2's tests of this slab with Cl, CO and an adatom, a finer k-mesh than the energies' moved an energy of adsorption by up to 0.02 eV (1.1%), a wider cell (where the site was the same) by 0.01 eV (0.6%), and more held layers by 0.07 eV (3.0%), where the percentages are of those energies' mean size. Its low work function can bring the program's warning of density in the vacuum, but 7.5 Å more vacuum moved the energies of NH₃, NH₂ and Br by at most 0.001 eV (0.1% of their binding). Vibrations are taken on a rigid slab, so by the reduced mass the stretch of a bond to one of its N, other than H's, can be a quarter or more too low.", "method": "Plane-wave PAW DFT in our DFT code. rev-vdW-DF2 made the structures and vibrations, from starts that learned potentials proposed, and r²SCAN+rVV10, optB88-vdW and RPBE are single points on those structures. optB88-vdW is close kin to rev-vdW-DF2, so their agreement shows little, and RPBE has no dispersion, so it binds large fragments too weakly. A star marks what is adsorbed. Each fragment is alone in its cell on a clean face, where a film that grows is crowded and rough. Energies are electronic, with no zero-point energy unless they say so. The slab is Hf40N40, with its lowest 40 atoms held, in a cell of 1.03 nm² by 25 Å, with a dipole correction. Its k-mesh is 2×2 shifted for structures and 3×3 for energies, which are extrapolated from a Gaussian smearing of 0.2 eV. Each energy had a search for lower electronic states. rev-vdW-DF2's also tested for a magnet, and the other methods have spin only where it found one. Wavenumbers are with the slab held still, so by the reduced mass the stretch of a bond to one of its atoms is too low, by up to about half where that atom is much the lighter. Reactants and products are each at their lowest found, and apart, from runs that aren't among those timed here. Atoms count as bonded within 1.22 times the sum of their covalent radii plus 0.1 Å, and hollows of different stacking aren't told apart.", "search": "The learned potential PET-MAD began 18 scans and 40 guesses with the bonds half made, and refined the lowest, which it also tried at 24 other places. Another learned potential climbed from 32 copies of the lowest tops. DFT tried 1 of the lowest paths, and a lower one may exist. Moves between sites and conformers are taken to be faster than the step. One calculator jumped between all these structures, which is the likely cause of any warning on its trajectory's energy.", "known_errors": ["Against 15 barriers of small molecules on Ru, Rh, Ir and NiAl, derived from measurements (three are those of functionals that match molecular beams, one of them RPBE), the mean absolute error was 0.41 eV (46% of the mean size) in rev-vdW-DF2, 0.50 (55%) in r²SCAN+rVV10, 0.35 (39%) in optB88-vdW and 0.16 (18%) in RPBE. On average rev-vdW-DF2 put the 7 from the gas 0.56 eV (77%) too low, the 5 splittings on the surface 0.29 eV (31%) too low and the 3 recombinations 0.28 eV (22%) too high. In rev-vdW-DF2, 29 differences between them of over 0.2 eV (0.87 on average) were 58% off, and 86% had the right sign. So rev-vdW-DF2 missed our pass mark (0.2 eV and 25%, with differences under 50% off and 85% right in sign). RPBE met it. Trends between faces are barely tested. No measured case had a halogen, a precursor or a large ligand, or was on Mo or a silicide.", "In all 26 whole reactions that were checked against tabulated enthalpies (of metal halides, carbonyls and RuO₄), all four methods put the way from the gaseous precursor to the film too far uphill, by a mean 1.6 to 1.9 eV a molecule (47% to 57% of the mean size). Their spread doesn't show this error, and how it's shared among the steps is unknown.", "A random 162 steps were searched again on PET-MAD alone, about three times as hard and from another seed. In rev-vdW-DF2 its top was over 0.1 eV lower (about 14% of a typical barrier) in 24, and that much higher in 11. Only 10 of the lower ones were converged saddles that lead to the products, and those were at most 0.5 eV lower.", "As a test of the program alone, VASP made r²SCAN+rVV10 single points on the same structures for 1099 steps of smaller fragments without spin. Its barriers differed from our DFT code's by a mean 0.004 eV (0.6% of their mean size), and by at most 0.03."], "outcome": "The top is a saddle that was converged on DFT's forces, with a negative curvature along its mode. DFT relaxations from its two sides gave the structures before and after it. Those could stop at 0.05 eV/Å, so either may be a shelf and no true minimum.", "top_above_the_reactants_eV": {"rev-vdW-DF2": 0.19, "r²SCAN+rVV10": 0.2, "optB88-vdW": 0.16, "RPBE": 0.15, "range": "0.05 eV, 29% of their mean size (0.04 eV without RPBE)"}, "rates": {"about": "By transition-state theory, at kT/h over the highest in free energy of the top and the two sides, with no tunnelling, diffusion or count of equivalent paths. Where two fragments meet, a constant is per site, and is to be multiplied by both coverages. The adsorbate's atoms vibrate harmonically on a rigid slab, with imaginary modes and those under 50 cm⁻¹ raised to that, which understates the entropy of what is loosely bound.", "°C": [200, 300, 400], "forward": {"rev-vdW-DF2_zero_point_change_to_the_top_eV": 0.0, "rev-vdW-DF2_prefactor_over_the_top_at_300_°C_per_s": "3.9e+12", "log10_rate_constant_per_s": {"rev-vdW-DF2": [10.6, 11.0, 11.2], "r²SCAN+rVV10": [10.5, 10.9, 11.1], "optB88-vdW": [10.9, 11.2, 11.4], "RPBE": [11.0, 11.3, 11.5], "range": [0.5, 0.4, 0.4], "range_without_RPBE": [0.4, 0.3, 0.3]}}}, "in_rev-vdW-DF2": {"apart": {"Hf(HI)NI2*": "Hf to 4 Hf and 1 N; I to 1 Hf (×3); N to 1 Hf", "HfNI2*": "Hf to 4 Hf and 1 N; I to 1 Hf (×2); N to 1 Hf"}, "along_the_path": {"before": {"eV_against_the_top_on_the_structures_mesh": -0.17, "parting_Hf1–I2_Å": 2.96, "bonded": "Hf to 4 Hf and 1 N; I to 1 Hf (×3); N to 1 Hf"}, "top": {"eV_against_the_top_on_the_structures_mesh": 0.0, "parting_Hf1–I2_Å": 3.7, "bonded": "Hf to 4 Hf and 1 N; I to 1 Hf (×3); N to 1 Hf"}, "after": {"eV_against_the_top_on_the_structures_mesh": -0.08, "parting_Hf1–I2_Å": 4.27, "bonded": "Hf to 4 Hf and 1 N; I to 1 Hf (×3); N to 1 Hf"}}, "at_the_top": {"bonds_to_the_slab_Å": {"Hf1–N(s)": [2.12], "Hf1–Hf(s)": [3.0, 3.19, 3.28, 3.29], "I2–Hf(s)": [3.44], "I4–Hf(s)": [3.02], "I5–Hf(s)": [3.08], "N6–Hf(s)": [2.02]}, "own_bonds_Å": {"I2–H3": 1.68, "Hf1–I4": 2.85, "Hf1–I5": 2.95, "Hf1–N6": 1.91}, "bader_charge_e": -1.01, "bader_charges_e": {"Hf1": 1.71, "I2": 0.06, "H3": -0.1, "I4": -0.59, "I5": -0.65, "N6": -1.44}, "work_function_eV": {"clean": 2.87, "with_it": 3.71}, "d_band_centre_of_the_bonded_atoms_when_clean_eV": 1.44, "largest_move_of_a_slab_atom_Å": 0.34, "wavenumbers_cm-1": "39i 28 30 35 50 55 66 81 85 118 141 162 205 305 357 551 717 1910", "structure_Å": "Hf1 0.00 0.00 2.15; I2 0.06 3.60 3.00; H3 0.96 4.90 3.56; I4 -1.23 -2.44 2.94; I5 2.73 -0.76 2.98; N6 -1.48 1.20 2.14; Hf(s) -1.99 1.09 0.18; Hf(s) -0.94 -2.11 -0.05; Hf(s) 1.15 2.11 -0.09; Hf(s) 2.21 -1.02 -0.04; N(s) 0.09 -0.02 0.03; Hf(s) 0.10 5.05 -0.12"}}, "notes": ["HI* has no energy, as it relaxed to H* + I*."], "doubts": ["Some of these results are doubtful; see the notes after them."], "notes_on_the_results": {"doubts": ["No minimum was found for HI on this face, so the barrier leaves out the products. With HI as a gas they lie 0.50 eV above the reactants in rev-vdW-DF2, and 0.32 eV above this top, so freeing it takes at least that much more."]}, "run_times": ["a search for a fragment's poses with the learned potential PET-MAD (86 atoms): 653 s on 16 vCPUs (AMD EPYC).", "a search for a step's saddles with the learned potential PET-MAD (86 atoms): 1,478 s on 16 vCPUs (AMD EPYC).", "rev-vdW-DF2 search for a saddle and its ends in our DFT code, with the learned potential PET-MAD choosing the steps, 2 runs (86 atoms): 1,412 to 8,296 s each on 16 vCPUs (AMD EPYC, Intel Xeon).", "rev-vdW-DF2 relaxation of a slab in our DFT code (80 atoms): 41 s on 16 vCPUs (AMD EPYC).", "rev-vdW-DF2 single point on a slab in our DFT code, with a search for lower electronic states, 3 runs (80 to 86 atoms): 50 to 3,623 s each on 16 vCPUs (AMD EPYC, Intel Xeon).", "r²SCAN+rVV10 single point on a slab in our DFT code, with a search for lower electronic states, 2 runs (80 to 86 atoms): 185 to 190 s each on 16 vCPUs (AMD EPYC).", "optB88-vdW single point on a slab in our DFT code, with a search for lower electronic states, 2 runs (80 to 86 atoms): 68 to 77 s each on 16 vCPUs (AMD EPYC).", "RPBE single point on a slab in our DFT code, with a search for lower electronic states, 2 runs (80 to 86 atoms): 60 to 129 s each on 16 vCPUs (AMD EPYC, Intel Xeon).", "searches for saddles and their ends with a learned potential, and not DFT (86 atoms): 25 s on one shared H100.", "rev-vdW-DF2 force constants of an adsorbate by finite differences in our DFT code (86 atoms): 2,068 s on 16 vCPUs (Intel Xeon)."]}